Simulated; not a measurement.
{"formula": "SrBe(OH)4", "space_group": "I4_1/acd", "property": "shifts of the vibrations at Γ with pressure", "method": {"name": "harmonic modes at Γ, from force constants by perturbation theory in r²SCAN, in cells with 2% less and more volume, with the shape and atoms relaxed", "program": "The DFT code, with our own scripts for the modes and their slopes", "known_error": "In our tests on 14 insulators without moments, half of 62 measured slopes, all under 10 cm⁻¹ per GPa, were met within 0.4, and nine in ten within 1.1."}, "notes": ["A Grüneisen parameter is −d ln ν/d ln V, and a slope is that times the frequency over the bulk modulus, both at zero pressure and 0 K.", "A line whose frequency is imaginary or zero is given no shift.", "Under 50 cm⁻¹ neither a Grüneisen parameter nor a slope counts as a value, since a small error in the forces can change them much.", "In our tests, two codes' Grüneisen parameters differed by up to 0.15 for lines above 170 cm⁻¹, and mostly by up to 0.4 for those from 90 to 150, and none under 90 was compared. For a line near 90 cm⁻¹ that pressure softens fast, they were −5.9 and −4.4.", "Polar modes are taken at their transverse frequencies.", "A negative frequency is an imaginary one.", "Wavevectors q are in the reciprocal axes of the conventional cell.", "The remaining notes are on the crystal's structure and ground state.", "The gap in r²SCAN is typically 20 to 30% too narrow, by our tests."], "caution": "Some of these results are doubtful; see the notes after them.", "structure": {"origin_choice": 2, "cell": {"a": 9.492, "c": 17.11}, "sites": [["Sr", "8a", 0, 0.25, 0.375], ["Sr", "8b", 0, 0.25, 0.125], ["Be", "16e", 0.0353, 0, 0.25], ["O", "32g", 0.0636, 0.0031, 0.8285], ["O", "32g", 0.1053, 0.1227, 0.0053], ["H", "32g", 0.1005, 0.0294, 0.984], ["H", "32g", 0.1633, 0.0111, 0.8196]], "relaxed_in": "r²SCAN", "starting_structure": "a measured one from the Crystallography Open Database"}, "values": {"highest_mode_slope_cm-1_per_GPa": -1.7, "highest_mode_gruneisen_parameter": -0.02, "least_gruneisen_parameter_of_modes_from_50_cm-1": null, "modes": [{"frequency_cm-1": -15, "symmetry": "Eg", "allowed_in": "Raman", "gruneisen_parameter": null, "slope_cm-1_per_GPa": null, "kinetic_energy_and_motion": "Sr 59%, O 26%"}, {"frequency_cm-1": 47, "symmetry": "Eu", "allowed_in": "infrared", "gruneisen_parameter": null, "slope_cm-1_per_GPa": null, "kinetic_energy_and_motion": "O 49%, Sr 40%"}, {"frequency_cm-1": 61, "symmetry": "Eg", "allowed_in": "Raman", "gruneisen_parameter": 2.4, "slope_cm-1_per_GPa": 3.6, "kinetic_energy_and_motion": "O 50%, Sr 39%"}, {"frequency_cm-1": 69, "symmetry": "B1u", "allowed_in": "neither Raman nor infrared", "gruneisen_parameter": null, "slope_cm-1_per_GPa": null, "kinetic_energy_and_motion": "O 78%; shifts OH groups"}, {"frequency_cm-1": 82, "symmetry": "A2g", "allowed_in": "neither Raman nor infrared", "gruneisen_parameter": 1.3, "slope_cm-1_per_GPa": 2.6, "kinetic_energy_and_motion": "Sr 56%, O 35%"}, {"frequency_cm-1": 84, "symmetry": "B2g", "allowed_in": "Raman", "gruneisen_parameter": 0.4, "slope_cm-1_per_GPa": 0.8, "kinetic_energy_and_motion": "Sr 66%, O 28%"}, {"frequency_cm-1": 93, "symmetry": "Eg", "allowed_in": "Raman", "gruneisen_parameter": 0.5, "slope_cm-1_per_GPa": 1.1, "kinetic_energy_and_motion": "O 57%, Sr 37%; shifts OH groups"}, {"frequency_cm-1": 97, "symmetry": "Eu", "allowed_in": "infrared", "gruneisen_parameter": 0.5, "slope_cm-1_per_GPa": 1.2, "kinetic_energy_and_motion": "Sr 78%, O 19%"}, {"frequency_cm-1": 98, "symmetry": "B1g", "allowed_in": "Raman", "gruneisen_parameter": null, "slope_cm-1_per_GPa": null, "kinetic_energy_and_motion": "O 61%, Sr 17%; shifts OH groups"}, {"frequency_cm-1": 107, "symmetry": "Eg", "allowed_in": "Raman", "gruneisen_parameter": null, "slope_cm-1_per_GPa": null, "kinetic_energy_and_motion": "Sr 56%, O 35%"}, {"frequency_cm-1": 107, "symmetry": "A2u", "allowed_in": "infrared", "gruneisen_parameter": -0.3, "slope_cm-1_per_GPa": -0.8, "kinetic_energy_and_motion": "Sr 52%, O 38%"}, {"frequency_cm-1": 108, "symmetry": "Eu", "allowed_in": "infrared", "gruneisen_parameter": 1.7, "slope_cm-1_per_GPa": 4.7, "kinetic_energy_and_motion": "Sr 53%, O 36%"}, {"frequency_cm-1": 116, "symmetry": "B1g", "allowed_in": "Raman", "gruneisen_parameter": 0.9, "slope_cm-1_per_GPa": 2.6, "kinetic_energy_and_motion": "Sr 78%, O 18%"}, {"frequency_cm-1": 123, "symmetry": "Eg", "allowed_in": "Raman", "gruneisen_parameter": 1.4, "slope_cm-1_per_GPa": 4.4, "kinetic_energy_and_motion": "Sr 80%, O 16%"}, {"frequency_cm-1": 124, "symmetry": "Eu", "allowed_in": "infrared", "gruneisen_parameter": 0.7, "slope_cm-1_per_GPa": 2.0, "kinetic_energy_and_motion": "O 61%, Sr 31%; shifts OH groups"}, {"frequency_cm-1": 127, "symmetry": "A1u", "allowed_in": "neither Raman nor infrared", "gruneisen_parameter": 0.4, "slope_cm-1_per_GPa": 1.3, "kinetic_energy_and_motion": "Sr 95%"}, {"frequency_cm-1": 136, "symmetry": "A2g", "allowed_in": "neither Raman nor infrared", "gruneisen_parameter": null, "slope_cm-1_per_GPa": null, "kinetic_energy_and_motion": "O 75%, H 22%; shifts OH groups"}, {"frequency_cm-1": 138, "symmetry": "B1u", "allowed_in": "neither Raman nor infrared", "gruneisen_parameter": 0.8, "slope_cm-1_per_GPa": 2.8, "kinetic_energy_and_motion": "Sr 81%, O 18%"}, {"frequency_cm-1": 138, "symmetry": "A2u", "allowed_in": "infrared", "gruneisen_parameter": 0.8, "slope_cm-1_per_GPa": 2.8, "kinetic_energy_and_motion": "O 62%, Sr 35%; shifts OH groups"}, {"frequency_cm-1": 147, "symmetry": "A1g", "allowed_in": "Raman", "gruneisen_parameter": 1.7, "slope_cm-1_per_GPa": 6.3, "kinetic_energy_and_motion": "O 77%, Be 16%; shifts OH groups"}, {"frequency_cm-1": 148, "symmetry": "B2g", "allowed_in": "Raman", "gruneisen_parameter": 0.5, "slope_cm-1_per_GPa": 2.0, "kinetic_energy_and_motion": "O 80%, Sr 17%; shifts OH groups"}, {"frequency_cm-1": 149, "symmetry": "Eu", "allowed_in": "infrared", "gruneisen_parameter": 0.8, "slope_cm-1_per_GPa": 2.8, "kinetic_energy_and_motion": "O 62%, Sr 28%; shifts OH groups"}, {"frequency_cm-1": 152, "symmetry": "B2u", "allowed_in": "neither Raman nor infrared", "gruneisen_parameter": 0.7, "slope_cm-1_per_GPa": 2.5, "kinetic_energy_and_motion": "O 93%; shifts OH groups"}, {"frequency_cm-1": 154, "symmetry": "Eg", "allowed_in": "Raman", "gruneisen_parameter": 0.7, "slope_cm-1_per_GPa": 2.5, "kinetic_energy_and_motion": "O 75%; shifts OH groups"}, {"frequency_cm-1": 158, "symmetry": "A1u", "allowed_in": "neither Raman nor infrared", "gruneisen_parameter": 1.3, "slope_cm-1_per_GPa": 5.0, "kinetic_energy_and_motion": "O 77%, Be 17%; shifts OH groups"}, {"frequency_cm-1": 168, "symmetry": "A2g", "allowed_in": "neither Raman nor infrared", "gruneisen_parameter": null, "slope_cm-1_per_GPa": null, "kinetic_energy_and_motion": "O 91%; shifts OH groups"}, {"frequency_cm-1": 168, "symmetry": "B1g", "allowed_in": "Raman", "gruneisen_parameter": 0.8, "slope_cm-1_per_GPa": 3.1, "kinetic_energy_and_motion": "Sr 89%"}, {"frequency_cm-1": 170, "symmetry": "A2u", "allowed_in": "infrared", "gruneisen_parameter": 1.06, "slope_cm-1_per_GPa": 4.5, "kinetic_energy_and_motion": "O 69%, Sr 20%; shifts OH groups"}, {"frequency_cm-1": 173, "symmetry": "Eu", "allowed_in": "infrared", "gruneisen_parameter": 1.12, "slope_cm-1_per_GPa": 4.8, "kinetic_energy_and_motion": "O 56%, Sr 32%; shifts OH groups"}, {"frequency_cm-1": 177, "symmetry": "B2g", "allowed_in": "Raman", "gruneisen_parameter": 0.31, "slope_cm-1_per_GPa": 1.4, "kinetic_energy_and_motion": "O 79%; shifts OH groups"}, {"frequency_cm-1": 182, "symmetry": "B1g", "allowed_in": "Raman", "gruneisen_parameter": null, "slope_cm-1_per_GPa": null, "kinetic_energy_and_motion": "O 71%, H 27%; shifts OH groups"}, {"frequency_cm-1": 183, "symmetry": "B2u", "allowed_in": "neither Raman nor infrared", "gruneisen_parameter": 0.75, "slope_cm-1_per_GPa": 3.4, "kinetic_energy_and_motion": "O 84%; shifts OH groups"}, {"frequency_cm-1": 186, "symmetry": "Eg", "allowed_in": "Raman", "gruneisen_parameter": 1.58, "slope_cm-1_per_GPa": 7.3, "kinetic_energy_and_motion": "O 58%, Sr 33%; shifts OH groups"}, {"frequency_cm-1": 189, "symmetry": "B1u", "allowed_in": "neither Raman nor infrared", "gruneisen_parameter": null, "slope_cm-1_per_GPa": null, "kinetic_energy_and_motion": "O 55%, H 32%; shifts OH groups"}, {"frequency_cm-1": 193, "symmetry": "A1g", "allowed_in": "Raman", "gruneisen_parameter": null, "slope_cm-1_per_GPa": null, "kinetic_energy_and_motion": "O 96%; shifts OH groups"}, {"frequency_cm-1": 202, "symmetry": "Eu", "allowed_in": "infrared", "gruneisen_parameter": 1.29, "slope_cm-1_per_GPa": 6.5, "kinetic_energy_and_motion": "O 65%, Sr 25%; shifts OH groups"}, {"frequency_cm-1": 204, "symmetry": "A2g", "allowed_in": "neither Raman nor infrared", "gruneisen_parameter": null, "slope_cm-1_per_GPa": null, "kinetic_energy_and_motion": "O 53%, Sr 27%"}, {"frequency_cm-1": 204, "symmetry": "Eg", "allowed_in": "Raman", "gruneisen_parameter": 1.33, "slope_cm-1_per_GPa": 6.8, "kinetic_energy_and_motion": "O 63%, Sr 30%; shifts OH groups"}, {"frequency_cm-1": 207, "symmetry": "A1u", "allowed_in": "neither Raman nor infrared", "gruneisen_parameter": 0.96, "slope_cm-1_per_GPa": 4.9, "kinetic_energy_and_motion": "O 91%; shifts OH groups"}, {"frequency_cm-1": 218, "symmetry": "Eu", "allowed_in": "infrared", "gruneisen_parameter": 1.26, "slope_cm-1_per_GPa": 6.8, "kinetic_energy_and_motion": "O 72%, Sr 20%; shifts OH groups"}, {"frequency_cm-1": 218, "symmetry": "Eg", "allowed_in": "Raman", "gruneisen_parameter": 1.42, "slope_cm-1_per_GPa": 7.7, "kinetic_energy_and_motion": "O 78%; shifts OH groups"}, {"frequency_cm-1": 219, "symmetry": "B2u", "allowed_in": "neither Raman nor infrared", "gruneisen_parameter": 1.04, "slope_cm-1_per_GPa": 5.7, "kinetic_energy_and_motion": "O 86%; shifts OH groups"}, {"frequency_cm-1": 222, "symmetry": "A2u", "allowed_in": "infrared", "gruneisen_parameter": 1.28, "slope_cm-1_per_GPa": 7.0, "kinetic_energy_and_motion": "O 62%, Sr 30%; shifts OH groups"}, {"frequency_cm-1": 224, "symmetry": "B2g", "allowed_in": "Raman", "gruneisen_parameter": 0.93, "slope_cm-1_per_GPa": 5.2, "kinetic_energy_and_motion": "O 88%; shifts OH groups"}, {"frequency_cm-1": 227, "symmetry": "B1u", "allowed_in": "neither Raman nor infrared", "gruneisen_parameter": null, "slope_cm-1_per_GPa": null, "kinetic_energy_and_motion": "O 50%, H 40%"}, {"frequency_cm-1": 233, "symmetry": "A2g", "allowed_in": "neither Raman nor infrared", "gruneisen_parameter": 2.09, "slope_cm-1_per_GPa": 12.1, "kinetic_energy_and_motion": "O 72%; shifts OH groups"}, {"frequency_cm-1": 234, "symmetry": "Eu", "allowed_in": "infrared", "gruneisen_parameter": 1.69, "slope_cm-1_per_GPa": 9.9, "kinetic_energy_and_motion": "O 70%; shifts OH groups"}, {"frequency_cm-1": 235, "symmetry": "A2u", "allowed_in": "infrared", "gruneisen_parameter": 2.13, "slope_cm-1_per_GPa": 12.5, "kinetic_energy_and_motion": "O 83%; shifts OH groups"}, {"frequency_cm-1": 236, "symmetry": "B1g", "allowed_in": "Raman", "gruneisen_parameter": 2.29, "slope_cm-1_per_GPa": 13.4, "kinetic_energy_and_motion": "O 69%, H 21%; shifts OH groups"}, {"frequency_cm-1": 246, "symmetry": "Eg", "allowed_in": "Raman", "gruneisen_parameter": 2.32, "slope_cm-1_per_GPa": 14.2, "kinetic_energy_and_motion": "O 72%, Sr 20%; shifts OH groups"}, {"frequency_cm-1": 250, "symmetry": "Eu", "allowed_in": "infrared", "gruneisen_parameter": null, "slope_cm-1_per_GPa": null, "kinetic_energy_and_motion": "O 65%, H 22%; shifts OH groups"}, {"frequency_cm-1": 250, "symmetry": "B2g", "allowed_in": "Raman", "gruneisen_parameter": 2.07, "slope_cm-1_per_GPa": 12.9, "kinetic_energy_and_motion": "O 79%; shifts OH groups"}, {"frequency_cm-1": 251, "symmetry": "B2u", "allowed_in": "neither Raman nor infrared", "gruneisen_parameter": 1.41, "slope_cm-1_per_GPa": 8.8, "kinetic_energy_and_motion": "O 85%; shifts OH groups"}, {"frequency_cm-1": 277, "symmetry": "A1u", "allowed_in": "neither Raman nor infrared", "gruneisen_parameter": null, "slope_cm-1_per_GPa": null, "kinetic_energy_and_motion": "O 54%, H 42%; shifts OH groups"}, {"frequency_cm-1": 281, "symmetry": "Eg", "allowed_in": "Raman", "gruneisen_parameter": null, "slope_cm-1_per_GPa": null, "kinetic_energy_and_motion": "H 52%, O 38%"}, {"frequency_cm-1": 293, "symmetry": "B1u", "allowed_in": "neither Raman nor infrared", "gruneisen_parameter": 0.86, "slope_cm-1_per_GPa": 6.3, "kinetic_energy_and_motion": "O 75%, H 20%; shifts OH groups"}, {"frequency_cm-1": 304, "symmetry": "Eg", "allowed_in": "Raman", "gruneisen_parameter": 1.65, "slope_cm-1_per_GPa": 12.5, "kinetic_energy_and_motion": "O 93%; shifts OH groups"}, {"frequency_cm-1": 308, "symmetry": "B1g", "allowed_in": "Raman", "gruneisen_parameter": 1.07, "slope_cm-1_per_GPa": 8.2, "kinetic_energy_and_motion": "O 85%; shifts OH groups"}, {"frequency_cm-1": 311, "symmetry": "Eu", "allowed_in": "infrared", "gruneisen_parameter": 1.35, "slope_cm-1_per_GPa": 10.4, "kinetic_energy_and_motion": "O 92%; shifts OH groups"}, {"frequency_cm-1": 323, "symmetry": "A1g", "allowed_in": "Raman", "gruneisen_parameter": null, "slope_cm-1_per_GPa": null, "kinetic_energy_and_motion": "O 69%, H 31%; shifts OH groups"}, {"frequency_cm-1": 324, "symmetry": "Eu", "allowed_in": "infrared", "gruneisen_parameter": null, "slope_cm-1_per_GPa": null, "kinetic_energy_and_motion": "O 48%, H 44%; shifts OH groups"}, {"frequency_cm-1": 326, "symmetry": "Eg", "allowed_in": "Raman", "gruneisen_parameter": 1.41, "slope_cm-1_per_GPa": 11.5, "kinetic_energy_and_motion": "O 76%, H 22%; shifts OH groups"}, {"frequency_cm-1": 342, "symmetry": "A2g", "allowed_in": "neither Raman nor infrared", "gruneisen_parameter": null, "slope_cm-1_per_GPa": null, "kinetic_energy_and_motion": "O 75%, H 23%; shifts OH groups"}, {"frequency_cm-1": 349, "symmetry": "B1u", "allowed_in": "neither Raman nor infrared", "gruneisen_parameter": 1.05, "slope_cm-1_per_GPa": 9.1, "kinetic_energy_and_motion": "O 95%; shifts OH groups"}, {"frequency_cm-1": 352, "symmetry": "A1u", "allowed_in": "neither Raman nor infrared", "gruneisen_parameter": 1.06, "slope_cm-1_per_GPa": 9.3, "kinetic_energy_and_motion": "O 95%; shifts OH groups"}, {"frequency_cm-1": 359, "symmetry": "A1u", "allowed_in": "neither Raman nor infrared", "gruneisen_parameter": null, "slope_cm-1_per_GPa": null, "kinetic_energy_and_motion": "O 68%, H 27%; shifts OH groups"}, {"frequency_cm-1": 359, "symmetry": "A1g", "allowed_in": "Raman", "gruneisen_parameter": null, "slope_cm-1_per_GPa": null, "kinetic_energy_and_motion": "O 65%, H 33%; shifts OH groups"}, {"frequency_cm-1": 366, "symmetry": "Eu", "allowed_in": "infrared", "gruneisen_parameter": 0.02, "slope_cm-1_per_GPa": 0.2, "kinetic_energy_and_motion": "O 67%, H 26%; shifts OH groups"}, {"frequency_cm-1": 368, "symmetry": "A2u", "allowed_in": "infrared", "gruneisen_parameter": -0.07, "slope_cm-1_per_GPa": -0.6, "kinetic_energy_and_motion": "O 74%, H 21%; shifts OH groups"}, {"frequency_cm-1": 373, "symmetry": "A1g", "allowed_in": "Raman", "gruneisen_parameter": null, "slope_cm-1_per_GPa": null, "kinetic_energy_and_motion": "O 59%, H 41%; shifts OH groups"}, {"frequency_cm-1": 376, "symmetry": "B1g", "allowed_in": "Raman", "gruneisen_parameter": null, "slope_cm-1_per_GPa": null, "kinetic_energy_and_motion": "O 58%, H 41%; shifts OH groups"}, {"frequency_cm-1": 379, "symmetry": "B2u", "allowed_in": "neither Raman nor infrared", "gruneisen_parameter": 0.12, "slope_cm-1_per_GPa": 1.2, "kinetic_energy_and_motion": "O 69%, H 28%; shifts OH groups"}, {"frequency_cm-1": 387, "symmetry": "B2g", "allowed_in": "Raman", "gruneisen_parameter": null, "slope_cm-1_per_GPa": null, "kinetic_energy_and_motion": "H 59%, O 34%; turns OH groups"}, {"frequency_cm-1": 388, "symmetry": "A2u", "allowed_in": "infrared", "gruneisen_parameter": 0.4, "slope_cm-1_per_GPa": 3.9, "kinetic_energy_and_motion": "O 77%, H 20%; shifts OH groups"}, {"frequency_cm-1": 390, "symmetry": "Eg", "allowed_in": "Raman", "gruneisen_parameter": null, "slope_cm-1_per_GPa": null, "kinetic_energy_and_motion": "O 68%, H 29%; shifts OH groups"}, {"frequency_cm-1": 396, "symmetry": "Eu", "allowed_in": "infrared", "gruneisen_parameter": null, "slope_cm-1_per_GPa": null, "kinetic_energy_and_motion": "H 64%, O 35%"}, {"frequency_cm-1": 400, "symmetry": "B1g", "allowed_in": "Raman", "gruneisen_parameter": 1.17, "slope_cm-1_per_GPa": 11.6, "kinetic_energy_and_motion": "O 72%, H 24%; shifts OH groups"}, {"frequency_cm-1": 405, "symmetry": "Eg", "allowed_in": "Raman", "gruneisen_parameter": null, "slope_cm-1_per_GPa": null, "kinetic_energy_and_motion": "O 57%, H 37%; shifts OH groups"}, {"frequency_cm-1": 408, "symmetry": "Eu", "allowed_in": "infrared", "gruneisen_parameter": 0.34, "slope_cm-1_per_GPa": 3.5, "kinetic_energy_and_motion": "O 90%; shifts OH groups"}, {"frequency_cm-1": 414, "symmetry": "A1g", "allowed_in": "Raman", "gruneisen_parameter": 0.92, "slope_cm-1_per_GPa": 9.5, "kinetic_energy_and_motion": "O 85%; shifts OH groups"}, {"frequency_cm-1": 416, "symmetry": "A2g", "allowed_in": "neither Raman nor infrared", "gruneisen_parameter": 0.56, "slope_cm-1_per_GPa": 5.8, "kinetic_energy_and_motion": "O 86%; shifts OH groups"}, {"frequency_cm-1": 417, "symmetry": "Eg", "allowed_in": "Raman", "gruneisen_parameter": 0.98, "slope_cm-1_per_GPa": 10.1, "kinetic_energy_and_motion": "O 75%, H 21%; shifts OH groups"}, {"frequency_cm-1": 426, "symmetry": "B2g", "allowed_in": "Raman", "gruneisen_parameter": 0.48, "slope_cm-1_per_GPa": 5.1, "kinetic_energy_and_motion": "O 77%, H 20%; shifts OH groups"}, {"frequency_cm-1": 428, "symmetry": "A2u", "allowed_in": "infrared", "gruneisen_parameter": null, "slope_cm-1_per_GPa": null, "kinetic_energy_and_motion": "H 74%, O 23%; turns OH groups"}, {"frequency_cm-1": 429, "symmetry": "B2u", "allowed_in": "neither Raman nor infrared", "gruneisen_parameter": 0.61, "slope_cm-1_per_GPa": 6.5, "kinetic_energy_and_motion": "O 97%; shifts OH groups"}, {"frequency_cm-1": 438, "symmetry": "Eg", "allowed_in": "Raman", "gruneisen_parameter": null, "slope_cm-1_per_GPa": null, "kinetic_energy_and_motion": "O 56%, H 39%; shifts OH groups"}, {"frequency_cm-1": 439, "symmetry": "A2g", "allowed_in": "neither Raman nor infrared", "gruneisen_parameter": null, "slope_cm-1_per_GPa": null, "kinetic_energy_and_motion": "O 54%, H 41%; shifts OH groups"}, {"frequency_cm-1": 442, "symmetry": "B2g", "allowed_in": "Raman", "gruneisen_parameter": 0.79, "slope_cm-1_per_GPa": 8.7, "kinetic_energy_and_motion": "O 77%, H 20%; shifts OH groups"}, {"frequency_cm-1": 450, "symmetry": "A1u", "allowed_in": "neither Raman nor infrared", "gruneisen_parameter": null, "slope_cm-1_per_GPa": null, "kinetic_energy_and_motion": "O 61%, H 39%; shifts OH groups"}, {"frequency_cm-1": 453, "symmetry": "B1u", "allowed_in": "neither Raman nor infrared", "gruneisen_parameter": 1.28, "slope_cm-1_per_GPa": 14.4, "kinetic_energy_and_motion": "O 68%, H 31%; shifts OH groups"}, {"frequency_cm-1": 458, "symmetry": "Eu", "allowed_in": "infrared", "gruneisen_parameter": null, "slope_cm-1_per_GPa": null, "kinetic_energy_and_motion": "H 59%, O 39%"}, {"frequency_cm-1": 503, "symmetry": "B2u", "allowed_in": "neither Raman nor infrared", "gruneisen_parameter": null, "slope_cm-1_per_GPa": null, "kinetic_energy_and_motion": "H 74%, O 25%; turns OH groups"}, {"frequency_cm-1": 529, "symmetry": "A2u", "allowed_in": "infrared", "gruneisen_parameter": null, "slope_cm-1_per_GPa": null, "kinetic_energy_and_motion": "H 79%, O 20%; turns OH groups"}, {"frequency_cm-1": 536, "symmetry": "Eu", "allowed_in": "infrared", "gruneisen_parameter": null, "slope_cm-1_per_GPa": null, "kinetic_energy_and_motion": "H 57%, O 39%; turns OH groups"}, {"frequency_cm-1": 539, "symmetry": "B1u", "allowed_in": "neither Raman nor infrared", "gruneisen_parameter": 0.26, "slope_cm-1_per_GPa": 3.5, "kinetic_energy_and_motion": "O 94%; shifts OH groups"}, {"frequency_cm-1": 539, "symmetry": "B1g", "allowed_in": "Raman", "gruneisen_parameter": 0.51, "slope_cm-1_per_GPa": 6.9, "kinetic_energy_and_motion": "O 81%, H 18%; shifts OH groups"}, {"frequency_cm-1": 541, "symmetry": "B2u", "allowed_in": "neither Raman nor infrared", "gruneisen_parameter": null, "slope_cm-1_per_GPa": null, "kinetic_energy_and_motion": "H 81%; turns OH groups"}, {"frequency_cm-1": 546, "symmetry": "A1g", "allowed_in": "Raman", "gruneisen_parameter": 0.52, "slope_cm-1_per_GPa": 7.1, "kinetic_energy_and_motion": "O 59%, H 41%; shifts OH groups"}, {"frequency_cm-1": 547, "symmetry": "A1u", "allowed_in": "neither Raman nor infrared", "gruneisen_parameter": 0.33, "slope_cm-1_per_GPa": 4.4, "kinetic_energy_and_motion": "O 93%; shifts OH groups"}, {"frequency_cm-1": 549, "symmetry": "Eg", "allowed_in": "Raman", "gruneisen_parameter": 0.44, "slope_cm-1_per_GPa": 5.9, "kinetic_energy_and_motion": "O 91%; shifts OH groups"}, {"frequency_cm-1": 551, "symmetry": "A2g", "allowed_in": "neither Raman nor infrared", "gruneisen_parameter": null, "slope_cm-1_per_GPa": null, "kinetic_energy_and_motion": "H 89%; turns OH groups"}, {"frequency_cm-1": 552, "symmetry": "Eu", "allowed_in": "infrared", "gruneisen_parameter": 0.31, "slope_cm-1_per_GPa": 4.2, "kinetic_energy_and_motion": "O 80%, H 19%; shifts OH groups"}, {"frequency_cm-1": 562, "symmetry": "Eg", "allowed_in": "Raman", "gruneisen_parameter": null, "slope_cm-1_per_GPa": null, "kinetic_energy_and_motion": "H 85%; turns OH groups"}, {"frequency_cm-1": 563, "symmetry": "A1g", "allowed_in": "Raman", "gruneisen_parameter": null, "slope_cm-1_per_GPa": null, "kinetic_energy_and_motion": "H 56%, O 43%; turns OH groups"}, {"frequency_cm-1": 576, "symmetry": "B1g", "allowed_in": "Raman", "gruneisen_parameter": null, "slope_cm-1_per_GPa": null, "kinetic_energy_and_motion": "H 79%, O 18%; turns OH groups"}, {"frequency_cm-1": 602, "symmetry": "Eu", "allowed_in": "infrared", "gruneisen_parameter": null, "slope_cm-1_per_GPa": null, "kinetic_energy_and_motion": "H 73%, O 21%; turns OH groups"}, {"frequency_cm-1": 610, "symmetry": "Eg", "allowed_in": "Raman", "gruneisen_parameter": null, "slope_cm-1_per_GPa": null, "kinetic_energy_and_motion": "H 90%; turns OH groups"}, {"frequency_cm-1": 613, "symmetry": "B1u", "allowed_in": "neither Raman nor infrared", "gruneisen_parameter": 0.19, "slope_cm-1_per_GPa": 2.9, "kinetic_energy_and_motion": "H 58%, O 23%, Be 19%; turns OH groups"}, {"frequency_cm-1": 615, "symmetry": "B2g", "allowed_in": "Raman", "gruneisen_parameter": null, "slope_cm-1_per_GPa": null, "kinetic_energy_and_motion": "H 85%; turns OH groups"}, {"frequency_cm-1": 617, "symmetry": "A2u", "allowed_in": "infrared", "gruneisen_parameter": null, "slope_cm-1_per_GPa": null, "kinetic_energy_and_motion": "H 87%; turns OH groups"}, {"frequency_cm-1": 620, "symmetry": "A1u", "allowed_in": "neither Raman nor infrared", "gruneisen_parameter": 0.47, "slope_cm-1_per_GPa": 7.2, "kinetic_energy_and_motion": "H 55%, Be 23%, O 22%; turns OH groups"}, {"frequency_cm-1": 627, "symmetry": "Eu", "allowed_in": "infrared", "gruneisen_parameter": null, "slope_cm-1_per_GPa": null, "kinetic_energy_and_motion": "H 86%; turns OH groups"}, {"frequency_cm-1": 637, "symmetry": "A2g", "allowed_in": "neither Raman nor infrared", "gruneisen_parameter": 0.54, "slope_cm-1_per_GPa": 8.6, "kinetic_energy_and_motion": "H 85%; turns OH groups"}, {"frequency_cm-1": 644, "symmetry": "A1u", "allowed_in": "neither Raman nor infrared", "gruneisen_parameter": null, "slope_cm-1_per_GPa": null, "kinetic_energy_and_motion": "H 97%; turns OH groups"}, {"frequency_cm-1": 655, "symmetry": "B1u", "allowed_in": "neither Raman nor infrared", "gruneisen_parameter": 0.74, "slope_cm-1_per_GPa": 12.1, "kinetic_energy_and_motion": "H 66%, Be 20%; turns OH groups"}, {"frequency_cm-1": 663, "symmetry": "Eg", "allowed_in": "Raman", "gruneisen_parameter": 0.38, "slope_cm-1_per_GPa": 6.2, "kinetic_energy_and_motion": "H 75%, Be 18%; turns OH groups"}, {"frequency_cm-1": 699, "symmetry": "Eu", "allowed_in": "infrared", "gruneisen_parameter": 0.73, "slope_cm-1_per_GPa": 12.7, "kinetic_energy_and_motion": "H 69%, Be 24%; turns OH groups"}, {"frequency_cm-1": 701, "symmetry": "B1g", "allowed_in": "Raman", "gruneisen_parameter": 0.66, "slope_cm-1_per_GPa": 11.5, "kinetic_energy_and_motion": "Be 38%, O 32%, H 29%; stretches Be–O"}, {"frequency_cm-1": 703, "symmetry": "B2u", "allowed_in": "neither Raman nor infrared", "gruneisen_parameter": 0.98, "slope_cm-1_per_GPa": 17.1, "kinetic_energy_and_motion": "H 93%; turns OH groups"}, {"frequency_cm-1": 704, "symmetry": "B1u", "allowed_in": "neither Raman nor infrared", "gruneisen_parameter": 0.78, "slope_cm-1_per_GPa": 13.7, "kinetic_energy_and_motion": "H 80%; turns OH groups"}, {"frequency_cm-1": 711, "symmetry": "B2u", "allowed_in": "neither Raman nor infrared", "gruneisen_parameter": 0.44, "slope_cm-1_per_GPa": 7.8, "kinetic_energy_and_motion": "H 68%, Be 27%; turns OH groups"}, {"frequency_cm-1": 711, "symmetry": "Eu", "allowed_in": "infrared", "gruneisen_parameter": 0.54, "slope_cm-1_per_GPa": 9.6, "kinetic_energy_and_motion": "H 67%, Be 23%; turns OH groups"}, {"frequency_cm-1": 715, "symmetry": "Eg", "allowed_in": "Raman", "gruneisen_parameter": 0.48, "slope_cm-1_per_GPa": 8.5, "kinetic_energy_and_motion": "Be 61%, H 21%, O 18%; stretches Be–O"}, {"frequency_cm-1": 721, "symmetry": "B2g", "allowed_in": "Raman", "gruneisen_parameter": 0.47, "slope_cm-1_per_GPa": 8.3, "kinetic_energy_and_motion": "H 51%, Be 43%; stretches Be–O"}, {"frequency_cm-1": 724, "symmetry": "A1g", "allowed_in": "Raman", "gruneisen_parameter": 0.54, "slope_cm-1_per_GPa": 9.7, "kinetic_energy_and_motion": "Be 60%, O 24%, H 16%; stretches Be–O"}, {"frequency_cm-1": 725, "symmetry": "A2u", "allowed_in": "infrared", "gruneisen_parameter": 0.57, "slope_cm-1_per_GPa": 10.2, "kinetic_energy_and_motion": "H 80%; turns OH groups"}, {"frequency_cm-1": 758, "symmetry": "A2g", "allowed_in": "neither Raman nor infrared", "gruneisen_parameter": 0.5, "slope_cm-1_per_GPa": 9.4, "kinetic_energy_and_motion": "Be 69%, H 19%; stretches Be–O"}, {"frequency_cm-1": 773, "symmetry": "A2u", "allowed_in": "infrared", "gruneisen_parameter": 0.53, "slope_cm-1_per_GPa": 10.3, "kinetic_energy_and_motion": "Be 73%, H 16%; stretches Be–O"}, {"frequency_cm-1": 779, "symmetry": "Eu", "allowed_in": "infrared", "gruneisen_parameter": 0.46, "slope_cm-1_per_GPa": 8.8, "kinetic_energy_and_motion": "Be 75%; stretches Be–O"}, {"frequency_cm-1": 782, "symmetry": "Eg", "allowed_in": "Raman", "gruneisen_parameter": 0.67, "slope_cm-1_per_GPa": 12.9, "kinetic_energy_and_motion": "Be 52%, H 40%; stretches Be–O"}, {"frequency_cm-1": 798, "symmetry": "A2u", "allowed_in": "infrared", "gruneisen_parameter": 0.41, "slope_cm-1_per_GPa": 8.2, "kinetic_energy_and_motion": "Be 77%; stretches Be–O"}, {"frequency_cm-1": 801, "symmetry": "B2g", "allowed_in": "Raman", "gruneisen_parameter": 0.5, "slope_cm-1_per_GPa": 9.9, "kinetic_energy_and_motion": "Be 54%, H 35%; stretches Be–O"}, {"frequency_cm-1": 802, "symmetry": "B2u", "allowed_in": "neither Raman nor infrared", "gruneisen_parameter": 0.36, "slope_cm-1_per_GPa": 7.2, "kinetic_energy_and_motion": "Be 81%; stretches Be–O"}, {"frequency_cm-1": 806, "symmetry": "Eu", "allowed_in": "infrared", "gruneisen_parameter": 0.23, "slope_cm-1_per_GPa": 4.6, "kinetic_energy_and_motion": "Be 62%, H 25%; stretches Be–O"}, {"frequency_cm-1": 819, "symmetry": "A1u", "allowed_in": "neither Raman nor infrared", "gruneisen_parameter": 0.39, "slope_cm-1_per_GPa": 8.0, "kinetic_energy_and_motion": "H 58%, Be 27%; turns OH groups"}, {"frequency_cm-1": 820, "symmetry": "Eg", "allowed_in": "Raman", "gruneisen_parameter": 0.35, "slope_cm-1_per_GPa": 7.1, "kinetic_energy_and_motion": "Be 54%, H 25%, O 21%; stretches Be–O"}, {"frequency_cm-1": 840, "symmetry": "A2g", "allowed_in": "neither Raman nor infrared", "gruneisen_parameter": 0.53, "slope_cm-1_per_GPa": 11.1, "kinetic_energy_and_motion": "Be 57%, H 28%; stretches Be–O"}, {"frequency_cm-1": 842, "symmetry": "Eu", "allowed_in": "infrared", "gruneisen_parameter": 0.45, "slope_cm-1_per_GPa": 9.5, "kinetic_energy_and_motion": "H 58%, Be 28%; turns OH groups"}, {"frequency_cm-1": 857, "symmetry": "B2g", "allowed_in": "Raman", "gruneisen_parameter": 0.54, "slope_cm-1_per_GPa": 11.6, "kinetic_energy_and_motion": "H 63%, Be 25%; turns OH groups"}, {"frequency_cm-1": 870, "symmetry": "B1g", "allowed_in": "Raman", "gruneisen_parameter": 0.45, "slope_cm-1_per_GPa": 9.6, "kinetic_energy_and_motion": "H 54%, Be 38%; turns OH groups"}, {"frequency_cm-1": 875, "symmetry": "Eg", "allowed_in": "Raman", "gruneisen_parameter": 0.64, "slope_cm-1_per_GPa": 13.9, "kinetic_energy_and_motion": "H 82%; turns OH groups"}, {"frequency_cm-1": 910, "symmetry": "B2u", "allowed_in": "neither Raman nor infrared", "gruneisen_parameter": 0.42, "slope_cm-1_per_GPa": 9.6, "kinetic_energy_and_motion": "Be 44%, H 38%, O 18%; stretches Be–O"}, {"frequency_cm-1": 925, "symmetry": "Eu", "allowed_in": "infrared", "gruneisen_parameter": 0.53, "slope_cm-1_per_GPa": 12.1, "kinetic_energy_and_motion": "H 77%, Be 16%; turns OH groups"}, {"frequency_cm-1": 925, "symmetry": "A1g", "allowed_in": "Raman", "gruneisen_parameter": 0.47, "slope_cm-1_per_GPa": 10.8, "kinetic_energy_and_motion": "H 75%, Be 18%; turns OH groups"}, {"frequency_cm-1": 936, "symmetry": "A2g", "allowed_in": "neither Raman nor infrared", "gruneisen_parameter": 0.65, "slope_cm-1_per_GPa": 15.2, "kinetic_energy_and_motion": "H 66%, Be 21%; turns OH groups"}, {"frequency_cm-1": 938, "symmetry": "B2g", "allowed_in": "Raman", "gruneisen_parameter": 0.56, "slope_cm-1_per_GPa": 13.2, "kinetic_energy_and_motion": "H 57%, Be 29%; turns OH groups"}, {"frequency_cm-1": 938, "symmetry": "Eg", "allowed_in": "Raman", "gruneisen_parameter": 0.74, "slope_cm-1_per_GPa": 17.3, "kinetic_energy_and_motion": "H 70%, Be 20%; turns OH groups"}, {"frequency_cm-1": 944, "symmetry": "A1g", "allowed_in": "Raman", "gruneisen_parameter": 0.64, "slope_cm-1_per_GPa": 15.0, "kinetic_energy_and_motion": "H 94%; turns OH groups"}, {"frequency_cm-1": 962, "symmetry": "B1g", "allowed_in": "Raman", "gruneisen_parameter": 0.69, "slope_cm-1_per_GPa": 16.6, "kinetic_energy_and_motion": "H 94%; turns OH groups"}, {"frequency_cm-1": 966, "symmetry": "B1u", "allowed_in": "neither Raman nor infrared", "gruneisen_parameter": 0.4, "slope_cm-1_per_GPa": 9.5, "kinetic_energy_and_motion": "H 62%, Be 32%; turns OH groups"}, {"frequency_cm-1": 970, "symmetry": "A1u", "allowed_in": "neither Raman nor infrared", "gruneisen_parameter": 0.39, "slope_cm-1_per_GPa": 9.5, "kinetic_energy_and_motion": "H 69%, Be 26%; turns OH groups"}, {"frequency_cm-1": 994, "symmetry": "Eg", "allowed_in": "Raman", "gruneisen_parameter": 0.47, "slope_cm-1_per_GPa": 11.6, "kinetic_energy_and_motion": "H 74%, Be 21%; turns OH groups"}, {"frequency_cm-1": 3798, "symmetry": "A2u", "allowed_in": "infrared", "gruneisen_parameter": -0.06, "slope_cm-1_per_GPa": -5.9, "kinetic_energy_and_motion": "H 94%; stretches O–H"}, {"frequency_cm-1": 3798, "symmetry": "A2g", "allowed_in": "neither Raman nor infrared", "gruneisen_parameter": -0.06, "slope_cm-1_per_GPa": -5.8, "kinetic_energy_and_motion": "H 94%; stretches O–H"}, {"frequency_cm-1": 3799, "symmetry": "Eu", "allowed_in": "infrared", "gruneisen_parameter": -0.06, "slope_cm-1_per_GPa": -5.8, "kinetic_energy_and_motion": "H 94%; stretches O–H"}, {"frequency_cm-1": 3799, "symmetry": "Eg", "allowed_in": "Raman", "gruneisen_parameter": -0.06, "slope_cm-1_per_GPa": -5.8, "kinetic_energy_and_motion": "H 94%; stretches O–H"}, {"frequency_cm-1": 3800, "symmetry": "B2g", "allowed_in": "Raman", "gruneisen_parameter": -0.06, "slope_cm-1_per_GPa": -5.7, "kinetic_energy_and_motion": "H 94%; stretches O–H"}, {"frequency_cm-1": 3800, "symmetry": "B2u", "allowed_in": "neither Raman nor infrared", "gruneisen_parameter": -0.06, "slope_cm-1_per_GPa": -5.7, "kinetic_energy_and_motion": "H 94%; stretches O–H"}, {"frequency_cm-1": 3803, "symmetry": "B1g", "allowed_in": "Raman", "gruneisen_parameter": -0.06, "slope_cm-1_per_GPa": -5.5, "kinetic_energy_and_motion": "H 94%; stretches O–H"}, {"frequency_cm-1": 3803, "symmetry": "Eu", "allowed_in": "infrared", "gruneisen_parameter": -0.06, "slope_cm-1_per_GPa": -5.7, "kinetic_energy_and_motion": "H 94%; stretches O–H"}, {"frequency_cm-1": 3804, "symmetry": "A1g", "allowed_in": "Raman", "gruneisen_parameter": -0.06, "slope_cm-1_per_GPa": -5.7, "kinetic_energy_and_motion": "H 94%; stretches O–H"}, {"frequency_cm-1": 3805, "symmetry": "Eg", "allowed_in": "Raman", "gruneisen_parameter": -0.06, "slope_cm-1_per_GPa": -5.4, "kinetic_energy_and_motion": "H 94%; stretches O–H"}, {"frequency_cm-1": 3805, "symmetry": "B1u", "allowed_in": "neither Raman nor infrared", "gruneisen_parameter": -0.06, "slope_cm-1_per_GPa": -5.3, "kinetic_energy_and_motion": "H 94%; stretches O–H"}, {"frequency_cm-1": 3805, "symmetry": "A1u", "allowed_in": "neither Raman nor infrared", "gruneisen_parameter": -0.06, "slope_cm-1_per_GPa": -5.6, "kinetic_energy_and_motion": "H 94%; stretches O–H"}, {"frequency_cm-1": 3823, "symmetry": "Eg", "allowed_in": "Raman", "gruneisen_parameter": -0.04, "slope_cm-1_per_GPa": -4.0, "kinetic_energy_and_motion": "H 94%; stretches O–H"}, {"frequency_cm-1": 3823, "symmetry": "A2g", "allowed_in": "neither Raman nor infrared", "gruneisen_parameter": -0.04, "slope_cm-1_per_GPa": -4.0, "kinetic_energy_and_motion": "H 94%; stretches O–H"}, {"frequency_cm-1": 3823, "symmetry": "B2g", "allowed_in": "Raman", "gruneisen_parameter": -0.04, "slope_cm-1_per_GPa": -3.9, "kinetic_energy_and_motion": "H 94%; stretches O–H"}, {"frequency_cm-1": 3825, "symmetry": "B1g", "allowed_in": "Raman", "gruneisen_parameter": -0.04, "slope_cm-1_per_GPa": -3.9, "kinetic_energy_and_motion": "H 94%; stretches O–H"}, {"frequency_cm-1": 3825, "symmetry": "Eg", "allowed_in": "Raman", "gruneisen_parameter": -0.04, "slope_cm-1_per_GPa": -3.7, "kinetic_energy_and_motion": "H 94%; stretches O–H"}, {"frequency_cm-1": 3826, "symmetry": "A1g", "allowed_in": "Raman", "gruneisen_parameter": -0.04, "slope_cm-1_per_GPa": -3.8, "kinetic_energy_and_motion": "H 94%; stretches O–H"}, {"frequency_cm-1": 3828, "symmetry": "A2u", "allowed_in": "infrared", "gruneisen_parameter": -0.03, "slope_cm-1_per_GPa": -3.2, "kinetic_energy_and_motion": "H 94%; stretches O–H"}, {"frequency_cm-1": 3829, "symmetry": "Eu", "allowed_in": "infrared", "gruneisen_parameter": -0.03, "slope_cm-1_per_GPa": -3.2, "kinetic_energy_and_motion": "H 94%; stretches O–H"}, {"frequency_cm-1": 3829, "symmetry": "B2u", "allowed_in": "neither Raman nor infrared", "gruneisen_parameter": -0.03, "slope_cm-1_per_GPa": -3.0, "kinetic_energy_and_motion": "H 94%; stretches O–H"}, {"frequency_cm-1": 3834, "symmetry": "Eu", "allowed_in": "infrared", "gruneisen_parameter": -0.03, "slope_cm-1_per_GPa": -2.8, "kinetic_energy_and_motion": "H 94%; stretches O–H"}, {"frequency_cm-1": 3835, "symmetry": "B1u", "allowed_in": "neither Raman nor infrared", "gruneisen_parameter": -0.02, "slope_cm-1_per_GPa": -2.3, "kinetic_energy_and_motion": "H 94%; stretches O–H"}, {"frequency_cm-1": 3838, "symmetry": "A1u", "allowed_in": "neither Raman nor infrared", "gruneisen_parameter": -0.02, "slope_cm-1_per_GPa": -1.7, "kinetic_energy_and_motion": "H 94%; stretches O–H"}], "bulk_modulus_GPa": 40, "percent_change_of_axes_for_1_percent_of_volume": {"a": 0.41, "c": 0.19}}, "ground_state": {"method": "r²SCAN", "program": "dft", "energy_above_hull_meV_per_atom": 0, "magnetic_order": "none"}, "notes_on_the_results": {"notes": ["The lines at 47, 69, 98, 107, 136, 168, 182, 189, 193, 204, 227, 250, 277, 281, 323, 324, 342, 359, 359, 373, 376, 387, 390, 396, 405, 428, 438, 439, 450, 458, 503, 529, 536, 541, 551, 562, 563, 576, 602, 610, 615, 617, 627 and 644 cm⁻¹ move too unevenly on the two sides to have a single slope. Squeezing and stretching give Grüneisen parameters of 4.58 and −5.95 at 47 cm⁻¹; 6.24 and 0.26 at 69 cm⁻¹; 5.12 and 0.58 at 98 cm⁻¹; 2.08 and 0.14 at 107 cm⁻¹; 2.61 and 0.82 at 136 cm⁻¹; 0.60 and −0.60 at 168 cm⁻¹; 3.22 and 0.16 at 182 cm⁻¹; 1.47 and 0.55 at 189 cm⁻¹; 1.66 and 0.74 at 193 cm⁻¹; 2.10 and 0.91 at 204 cm⁻¹; 2.11 and −0.25 at 227 cm⁻¹; 1.41 and 0.77 at 250 cm⁻¹; 0.87 and −0.28 at 277 cm⁻¹; 2.76 and 0.43 at 281 cm⁻¹; 1.77 and 0.69 at 323 cm⁻¹; 0.47 and −0.02 at 324 cm⁻¹; 1.93 and 0.83 at 342 cm⁻¹; 0.86 and 0.36 at 359 cm⁻¹; 2.44 and 1.28 at 359 cm⁻¹; 1.19 and 0.46 at 373 cm⁻¹; 1.79 and 0.92 at 376 cm⁻¹; 1.78 and 0.01 at 387 cm⁻¹; 1.36 and 0.35 at 390 cm⁻¹; 1.81 and 0.78 at 396 cm⁻¹; 0.84 and 0.11 at 405 cm⁻¹; 0.49 and −0.32 at 428 cm⁻¹; 1.57 and 0.77 at 438 cm⁻¹; 0.76 and 0.20 at 439 cm⁻¹; 1.65 and 0.95 at 450 cm⁻¹; 0.75 and 0.20 at 458 cm⁻¹; −0.04 and −0.43 at 503 cm⁻¹; 1.02 and 0.28 at 529 cm⁻¹; 0.25 and −0.08 at 536 cm⁻¹; 1.05 and 0.15 at 541 cm⁻¹; 1.72 and 0.88 at 551 cm⁻¹; 1.26 and 0.56 at 562 cm⁻¹; 0.73 and 0.41 at 563 cm⁻¹; 1.03 and 0.38 at 576 cm⁻¹; 1.17 and 0.56 at 602 cm⁻¹; 1.02 and 0.60 at 610 cm⁻¹; 1.17 and 0.68 at 615 cm⁻¹; 1.09 and 0.58 at 617 cm⁻¹; 0.96 and 0.38 at 627 cm⁻¹; 0.89 and 0.37 at 644 cm⁻¹. Any other figure for such a line is the mean of the two sides', and counts as no value.", "The lowest frequency is too near zero to tell whether the crystal would distort, since for such a vibration a real one under 50 cm⁻¹ can't be told from an imaginary one.", "Its harmonic spectrum, by frozen waves, leaves it unsettled whether any mode is imaginary. The lowest came out at 22i cm⁻¹ at q = (1/3, 0, 1/3)."]}, "run_times": {"this_property": ["r²SCAN relaxation in a fixed cell, 7 runs (80 atoms, 75 k-points): from 22 s (2 steps) to 49 s (7 steps) on 16 vCPUs (AMD EPYC), summing to 3.5 min.", "r²SCAN DFPT Γ-point phonons with their ground state, 3 runs (80 atoms, 16 k-points): 3.1 to 4.3 min each on 16 vCPUs (Intel Xeon), summing to 11 min.", "Together these used 3.7 vCPU-hours."]}}